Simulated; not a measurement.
{"formula": "Sc4Ir5In", "space_group": "P4/mmm", "property": "relaxed structure and formation energy", "method": {"name": "r²SCAN", "program": "our DFT code", "known_error": "On alloys and other crystals with few anions or none in our tests, it missed measured formation enthalpies by 0.05 eV per atom and volumes by 1.5% on average. Its competing phases and elements may have used any of our builds. Put on one zero, their energies agreed within 0.13 meV per atom in nine of ten, but about one magnetic run in fifty ended in another state."}, "notes": ["A learned potential took the relaxation's first steps, and DFT finished it. No distortion of lower symmetry was looked for, except any that an order of spins or orbitals brings, so the crystal may be unstable against one.", "The values with spin–orbit coupling rest on a further run, with no atom moved. All the others leave it out. In our tests on six compounds, our DFT code and VASP differed by 0.01 eV per atom on average in the coupling's effect on the formation energy.", "The hull is built from a list of measured and predicted phases of these elements, in the same method. Most of those were relaxed by a learned potential and then loosely by DFT, which in a few left the potential's cell as it was.", "In our tests the cohesive energies of 22 transition metals missed by 0.4 eV per atom on average, and a compound carries its elements' errors in proportion.", "The states at the Fermi level are averaged over about 0.1 eV.", "A label such as Sc1 counts that element's sites, in the structure's order.", "The formation energy is relative to hcp Sc (ferromagnetic in r²SCAN, unlike the real metal; the moments lower that metal by about 40 meV per Sc atom), fcc Ir and tetragonal In."], "structure": {"cell": {"a": 3.225, "c": 15.943}, "sites": [["Sc", "2g", 0, 0, 0.1002], ["Sc", "2g", 0, 0, 0.3005], ["Ir", "1c", 0.5, 0.5, 0], ["Ir", "2h", 0.5, 0.5, 0.1991], ["Ir", "2h", 0.5, 0.5, 0.3974], ["In", "1b", 0, 0, 0.5]], "relaxed_in": "r²SCAN", "before_relaxation": {"source": "a calculated one from the Alexandria database", "space_group": "P4/mmm", "cell": {"a": 3.16, "c": 16.922}, "sites": [["Sc", "2g", 0, 0, 0.0996], ["Sc", "2g", 0, 0, 0.299], ["Ir", "1c", 0.5, 0.5, 0], ["Ir", "2h", 0.5, 0.5, 0.1983], ["Ir", "2h", 0.5, 0.5, 0.3964], ["In", "1b", 0, 0, 0.5]]}}, "values": {"formation_energy_eV_per_atom": -0.945, "energy_above_hull_meV_per_atom": 24, "cohesive_energy_eV_per_atom": 6.36, "band_gap_eV": 0.0, "states_at_fermi_level_per_eV_per_atom": 0.15, "unenhanced_sommerfeld_coefficient_mJ_per_K2_per_mol_of_atoms": 0.35, "density_g_per_cm3": 12.57, "volume_Å3_per_atom": 16.59, "magnetic_order": "none", "formation_energy_with_spin_orbit_eV_per_atom": -0.923, "band_gap_with_spin_orbit_eV": 0.0, "states_at_fermi_level_with_spin_orbit_per_eV_per_atom": 0.15, "dimensions_of_bonding": 3, "is_polar": false, "nearest_neighbours_Å": {"Sc–Ir": 2.75, "Ir–In": 2.81}, "neighbours": {"Sc1": "8 Ir (4 at 2.77 and 4 at 2.78 Å) and 6 Sc (2 at 3.19 and 4 at 3.23 Å)", "Sc2": "8 Ir (4 at 2.75 and 4 at 2.80 Å), 1 In at 3.18 Å and 5 Sc (1 at 3.19 and 4 at 3.23 Å)", "Ir1": "8 Sc at 2.78 Å and 6 Ir (2 at 3.17 and 4 at 3.23 Å)", "Ir2": "8 Sc (4 at 2.77 and 4 at 2.80 Å) and 6 Ir (1 at 3.16, 1 at 3.17 and 4 at 3.23 Å)", "Ir3": "4 Sc at 2.75 Å, 4 In at 2.81 Å and 6 Ir (1 at 3.16, 4 at 3.23 and 1 at 3.27 Å)", "In": "8 Ir at 2.81 Å, 2 Sc at 3.18 Å and 4 In at 3.23 Å"}, "lowest_mixture_of_other_formulas": [{"formula": "Sc3Ir4In", "space_group": "R-3m", "share_of_atoms": 0.8, "formation_energy_eV_per_atom": -0.93, "structure_is_from": "Alexandria"}, {"formula": "ScIr", "space_group": "Pm-3m", "share_of_atoms": 0.2, "formation_energy_eV_per_atom": -1.122, "structure_is_from": "the Materials Project"}], "energy_above_that_mixture_meV_per_atom": 24}, "notes_on_the_results": {"notes": ["Another structure of this formula, one from our own calculations in space group R-3m, lies 24 meV per atom below the crystal. That structure has a formation energy of −0.968 eV per atom and 16.5 Å³ per atom, and is listed with 10 atoms in its primitive cell. On its own mesh of k-points, that structure's gap is zero in r²SCAN.", "No lower state came from starting with parallel spins.", "It has no gap, as the valence and conduction bands overlap, by at least 0.26 eV.", "With spin–orbit coupling it has no gap, as the valence and conduction bands overlap by at least 0.18 eV. Without it there is none, as they overlap by at least 0.26 eV. The two overlaps come from different k-points, so a change in them needn't all be the coupling's."]}, "run_times": {"relaxation_and_ground_state": ["The learned potential PET-MAD, first guess at the structure, which DFT may not use (10 atoms): 13 s on 4 vCPUs (AMD EPYC).", "Our DFT code, r²SCAN single point, 5 runs (10 atoms): from 10 s (256 k-points, light settings) to 19 s (256 k-points, spin-polarised, light settings) on 4 vCPUs (AMD EPYC), summing to 79 s.", "Our DFT code, r²SCAN relaxation (10 atoms, 256 k-points, 5 steps): 10 s on 16 vCPUs (AMD EPYC).", "Our DFT code, r²SCAN single point with band energies, 2 runs (10 atoms, 288 k-points): 9 s (bands at 145 k-points) and 15 s (bands at 430 k-points) on 16 vCPUs (AMD EPYC).", "Our DFT code, r²SCAN single point with band energies, 2 runs (10 atoms, 288 k-points): 13 s (bands at 14 k-points) and 18 s (bands at 24 k-points) on 4 vCPUs (AMD EPYC).", "Our DFT code, r²SCAN single point with density of states (10 atoms, 162 k-points, 1,296-point k-mesh for the density of states): 30 s on 4 vCPUs (AMD EPYC).", "Our DFT code, r²SCAN+SOC single point with density of states (10 atoms, 162 k-points, 1,296-point k-mesh for the density of states): 86 s on 16 vCPUs (AMD EPYC).", "Our DFT code, r²SCAN+SOC single point with band energies (10 atoms, 162 k-points, bands at 12 k-points): 12 s on 16 vCPUs (AMD EPYC).", "Together these used 45 vCPU-minutes."]}}